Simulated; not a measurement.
{"material": "amorphous Si₆₈P₁₅Li₉Zr₈ oxide", "family": "silicate glasses and oxynitrides", "design": {"base": "Si", "second": "Li", "second_percent": 9, "third": "P", "third_percent": 15, "fourth": "Zr", "fourth_percent": 8, "nitrogen": 0}, "nominal_atomic_percent": {"Li": 3.06, "O": 65.99, "P": 5.1, "Si": 23.13, "Zr": 2.72}, "method": "One cell of this glass, which learned potentials quenched from the melt and DFT then relaxed. One cell's values scatter about the glass's. Springs kept the hot anions from pairing. So fast a quench leaves more disorder than a real glass has, and the composition may really crystallise or unmix. VASP then calculated the cells in r²SCAN+rVV10 at one k-point, without spin. A cell counts as relaxed if no force is over 0.15 eV/Å. A learned potential proposes how the ions follow a strain or a field, and directions in which it slides are pinned. That can leave one cell's modulus a fifth too high. The moduli are Voigt's averages, an upper bound. Neighbours are counted within 1.32 times the cation's usual distance to its three nearest anions, and their means are over the cations. The mean bond length averages each kind of bond's median. The formation energy is from the elements' crystals and molecules, whose runs had their own cutoff and k-meshes, with no correction. The electrons' responses are plain r²SCAN's. The spectrum is of independent electrons on a finer mesh, with the empty bands raised by HSE06's shift. Tauc's line is fitted where α is 30,000 to 100,000 per cm, and no gap is given where it ends well below the cells' lowest transitions. The index is at 633 nm, from ε∞ in a finite field, with that spectrum's dispersion.", "check_against_measurements": {"summary": "Against measurements on dense films and bulk glasses of oxides and oxynitrides, this method's mean error, and its root-mean-square error in a change, were: density 1% low and 5% (45 cases); Young's modulus 18% low and 21% (29 cases); index 1% high and 3% (34 cases); dielectric constant κ 3% low and 37% (76 cases); Tauc gap 13% low and 23% (31 cases, and 1 with no value). Over amorphous materials of all sorts, they were 1% high and 2% for 50 bond lengths, and 1% high and 13% for 53 coordination numbers. No formation energy or thermal conductivity was compared.", "properties": {"density": {"bar": "met", "least_change_taken_as_resolved": "12%"}, "Young's modulus": {"bar": "missed, with an error in a change of 21% (23% among films), against a bar of 11% and 64% for predicting no change", "least_change_taken_as_resolved": "26%"}, "refractive index": {"bar": "missed, with an error in a change of 4.1% among films, against a bar of 3.5% and 19% for predicting no change", "least_change_taken_as_resolved": "7%"}, "dielectric constant κ": {"bar": "missed, with an error in a change of 37% (45% among films), against a bar of 15% and 90% for predicting no change", "least_change_taken_as_resolved": "57%"}, "Tauc gap": {"bar": "missed, with an error in a change of 23%, against a bar of 9% and 39% for predicting no change", "least_change_taken_as_resolved": "26%"}, "mean bond length": {"bar": "missed, with an error in a change of 2.7% among films, against a bar of 2% and 22% for predicting no change", "least_change_taken_as_resolved": "4%"}, "mean coordination number": {"bar": "missed, with an error in a change of 13% (15% among films), against a bar of 10% and 69% for predicting no change", "least_change_taken_as_resolved": "17%"}}}, "atoms_in_the_cell": {"Li": 3, "O": 66, "P": 5, "Si": 23, "Zr": 3}, "density_g_per_cm3": 2.488, "youngs_modulus_gpa": 60.079, "mean_coordination": 4.118, "mean_bond_length_angstrom": 1.689, "formation_energy_ev_per_atom": -2.88, "static_dielectric_constant": 5.103, "refractive_index": 1.527, "tauc_gap_ev": 6.057, "bulk_modulus_gpa": 35.041, "shear_modulus_gpa": 24.739, "electronic_dielectric_constant": 2.301, "hse06_gap_between_levels_at_gamma_ev": 4.768, "failures": [], "structure_from_the_learned_potential": {"cubic_cell_side_angstrom": 11.292, "positions_angstrom": {"Li": [[5.981, 8.301, 3.022], [10.581, 2.18, 0.987], [8.432, 6.438, 1.912]], "O": [[1.912, 0.773, 6.98], [6.722, 4.701, 9.607], [6.651, 2.485, 10.533], [4.678, 0.148, 11.046], [8.861, 0.889, 8.4], [9.894, 5.503, 5.86], [8.834, 10.283, 4.599], [0.523, 0.746, 9.027], [8.294, 9.324, 9.526], [6.534, 0.486, 6.702], [1.324, 9.034, 8.637], [2.598, 1.146, 0.733], [7.46, 1.929, 1.735], [4.454, 8.829, 3.646], [9.42, 7.196, 10.78], [10.711, 0.222, 5.941], [2.809, 11.006, 9.053], [4.462, 6.926, 0.461], [4.442, 5.652, 2.512], [5.46, 7.088, 9.334], [3.472, 8.65, 10.084], [5.781, 4.819, 0.532], [6.517, 3.139, 6.133], [0.013, 2.592, 6.837], [4.91, 1.249, 2.051], [1.241, 1.345, 4.56], [6.572, 6.801, 1.876], [10.909, 4.1, 8.927], [0.727, 7.097, 10.087], [2.658, 10.365, 2.362], [10.232, 7.943, 8.399], [0.287, 2.714, 10.81], [8.34, 9.204, 6.844], [1.064, 4.427, 4.852], [1.547, 10.126, 11.196], [0.915, 6.545, 7.455], [0.617, 2.915, 2.656], [9.283, 5.635, 3.351], [3.116, 3.628, 3.438], [11.028, 5.075, 11.261], [5.789, 3.514, 3.026], [1.412, 5.341, 2.396], [4.905, 4.901, 5.017], [0.505, 0.49, 1.851], [6.066, 5.599, 7.224], [7.286, 0.022, 11.21], [8.671, 7.541, 4.829], [8.549, 1.581, 5.506], [2.313, 4.199, 7.462], [11.115, 9.6, 3.263], [4.419, 4.107, 9.241], [2.326, 7.821, 2.347], [11.215, 7.228, 1.368], [5.816, 9.057, 11.213], [10.092, 1.177, 3.538], [0.392, 7.235, 3.969], [9.182, 1.88, 10.976], [6.394, 1.289, 4.171], [4.373, 2.88, 0.018], [1.9, 9.109, 4.621], [10.819, 8.799, 5.653], [7.946, 6.782, 8.634], [2.664, 2.133, 8.99], [1.901, 4.471, 10.035], [5.904, 10.488, 9.026], [7.511, 5.365, 5.068]], "P": [[1.959, 0.861, 8.524], [5.386, 6.042, 1.341], [0.395, 8.78, 4.342], [8.933, 5.954, 4.766], [0.421, 4.111, 10.269]], "Si": [[1.039, 6.893, 2.495], [4.179, 1.417, 0.613], [4.846, 7.955, 10.531], [8.903, 7.884, 9.322], [1.839, 11.093, 1.2], [0.619, 1.298, 6.075], [2.975, 9.035, 3.264], [6.258, 4.719, 5.906], [6.534, 6.012, 8.719], [6.168, 1.966, 2.738], [6.929, 1.622, 5.675], [7.638, 1.594, 0.136], [5.583, 3.764, 10.458], [4.54, 4.377, 3.541], [2.253, 9.636, 9.811], [5.961, 10.573, 10.618], [10.909, 6.736, 11.178], [9.152, 8.954, 5.517], [0.503, 7.634, 8.539], [0.359, 1.393, 3.191], [9.491, 0.454, 4.863], [2.912, 3.785, 8.862], [1.547, 4.066, 3.371]], "Zr": [[10.181, 1.974, 9.164], [7.598, 10.641, 8.037], [0.478, 4.722, 6.683]]}}, "structure_relaxed_by_dft": {"cubic_cell_side_angstrom": 11.281, "positions_angstrom": {"Li": [[6.014, 8.436, 2.864], [10.613, 2.032, 0.895], [8.346, 6.228, 1.907]], "O": [[1.939, 0.799, 6.975], [6.703, 4.742, 9.642], [6.629, 2.483, 10.487], [4.653, 0.157, 11.039], [8.857, 0.862, 8.365], [9.881, 5.471, 5.875], [8.841, 10.249, 4.609], [0.528, 0.727, 9.003], [8.282, 9.321, 9.532], [6.504, 0.473, 6.696], [1.317, 9.04, 8.616], [2.578, 1.162, 0.75], [7.455, 1.954, 1.7], [4.491, 8.891, 3.606], [9.412, 7.182, 10.758], [10.726, 0.195, 5.953], [2.816, 11.001, 9.045], [4.442, 6.9, 0.455], [4.429, 5.643, 2.519], [5.449, 7.112, 9.322], [3.446, 8.64, 10.088], [5.77, 4.806, 0.565], [6.523, 3.128, 6.132], [11.277, 2.566, 6.868], [4.912, 1.243, 2.059], [1.235, 1.348, 4.555], [6.547, 6.803, 1.868], [10.906, 4.151, 8.893], [0.725, 7.089, 10.058], [2.623, 10.376, 2.371], [10.218, 7.942, 8.382], [0.281, 2.715, 10.739], [8.336, 9.173, 6.846], [1.049, 4.4, 4.852], [1.527, 10.133, 11.18], [0.918, 6.552, 7.425], [0.608, 2.913, 2.646], [9.274, 5.58, 3.37], [3.106, 3.611, 3.436], [11.017, 5.072, 11.245], [5.787, 3.508, 3.034], [1.416, 5.347, 2.403], [4.893, 4.888, 5.023], [0.464, 0.505, 1.826], [6.049, 5.576, 7.235], [7.266, 0.032, 11.191], [8.703, 7.503, 4.837], [8.557, 1.55, 5.554], [2.302, 4.181, 7.457], [11.148, 9.656, 3.313], [4.41, 4.107, 9.247], [2.354, 7.826, 2.362], [11.24, 7.243, 1.353], [5.781, 9.057, 11.238], [10.07, 1.174, 3.563], [0.395, 7.256, 3.959], [9.172, 1.883, 10.906], [6.446, 1.281, 4.152], [4.365, 2.888, 0.041], [1.932, 9.091, 4.636], [10.837, 8.784, 5.669], [7.931, 6.789, 8.615], [2.65, 2.134, 9.008], [1.894, 4.479, 10.03], [5.88, 10.448, 9.025], [7.506, 5.359, 5.088]], "P": [[1.968, 0.865, 8.52], [5.363, 6.034, 1.35], [0.424, 8.789, 4.36], [8.928, 5.924, 4.777], [0.411, 4.123, 10.239]], "Si": [[1.058, 6.903, 2.494], [4.162, 1.422, 0.628], [4.824, 7.953, 10.53], [8.893, 7.88, 9.312], [1.812, 11.095, 1.2], [0.63, 1.291, 6.075], [2.992, 9.055, 3.268], [6.248, 4.708, 5.91], [6.518, 6.027, 8.716], [6.182, 1.966, 2.727], [6.932, 1.609, 5.675], [7.635, 1.607, 0.1], [5.569, 3.771, 10.463], [4.528, 4.362, 3.545], [2.241, 9.637, 9.799], [5.938, 10.568, 10.617], [10.903, 6.736, 11.163], [9.164, 8.919, 5.527], [0.5, 7.638, 8.514], [0.339, 1.396, 3.188], [9.494, 0.43, 4.886], [2.904, 3.783, 8.864], [1.537, 4.059, 3.366]], "Zr": [[10.185, 1.975, 9.074], [7.572, 10.61, 8.022], [0.475, 4.725, 6.688]]}}, "run_times": ["melt and quench on the learned potential PET-MAD-S 1.6 (with VASP's single points, to correct its pressure), 6 runs (97 to 100 atoms): 7,737 to 11,647 s each on 4 vCPUs (AMD EPYC).", "r²SCAN+rVV10 relaxation in VASP, 6 runs (97 to 100 atoms): 367 to 459 s each on 16 vCPUs (AMD EPYC, Intel Xeon).", "r²SCAN response to a field in VASP, 4 runs (97 to 100 atoms): 1,429 to 2,728 s each on 16 vCPUs (AMD EPYC).", "r²SCAN+rVV10 force constants in VASP, 4 runs (97 to 100 atoms): 449 to 810 s each on 16 vCPUs (AMD EPYC).", "r²SCAN+rVV10 elastic constants in VASP, 6 runs (97 to 100 atoms): 920 to 1,820 s each on 16 vCPUs (AMD EPYC).", "HSE06 levels in VASP, 4 runs (97 to 100 atoms): 150 to 186 s each on 16 vCPUs (AMD EPYC, Intel Xeon).", "r²SCAN optical spectrum in VASP, 4 runs (97 to 100 atoms): 489 to 1,278 s each on 16 vCPUs (AMD EPYC).", "r²SCAN response to a field in VASP (again, by damped steps, as the Born charges had missed their sum rule) (100 atoms): 1,577 s on 16 vCPUs (AMD EPYC)."]}